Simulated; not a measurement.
{"formula": "Ca2ZnGe2O7", "space_group": "P-42_1m", "property": "vacancy", "of": {"defect": "Ca vacancy", "charge": 0}, "method": {"name": "r²SCAN supercell, relaxed in a fixed cell", "program": "dft", "known_error": "In 25 pure metals the vacancy's energy was 0.3 eV from the measured one on average and up to 1.1 eV off, and five vacancies other than O's in compounds with a gap were 0.2 to 1.1 eV too low; no alloy or metallic compound was checked, and of magnetic compounds only two oxides, whose O vacancies were 0.3 and 0.9 eV too high."}, "notes": ["Only the neutral defect was calculated, though in a crystal with a gap a charged one may cost less.", "The remaining notes are on the crystal's structure and ground state.", "The gap in r²SCAN is typically 20 to 30% too narrow, by our tests."], "structure": {"cell": {"a": 7.959, "c": 5.155}, "sites": [["Ca", "4e", 0.1661, 0.6661, 0.4917], ["Zn", "2a", 0, 0, 0], ["Ge", "4e", 0.3549, 0.8549, 0.0568], ["O", "2c", 0, 0.5, 0.7985], ["O", "4e", 0.3604, 0.8604, 0.7234], ["O", "8f", 0.0864, 0.1732, 0.7747]], "relaxed_in": "r²SCAN", "starting_structure": "a measured one from the Crystallography Open Database"}, "values": {"formation_energy_with_its_atom_put_in_its_element_eV": null, "element_as": null, "change_of_net_moment_muB": null}, "ground_state": {"method": "r²SCAN", "program": "dft", "energy_above_hull_meV_per_atom": 29, "magnetic_order": "none"}, "notes_on_the_results": {"notes": ["Its energy isn't settled. One Ca lies 8.0 Å away, about as far as the supercell reaches, yet its bond to one O, which is 6.9 Å from the defect, goes from 2.45 to 2.90 Å. So the distortion may be that of the defect and its copies together, and a lone one's may differ. The crystal itself has a lower form, into which the defect lets it relax. With the atom put back, the supercell of 96 atoms relaxes to 7 meV per atom under the crystal, or 0.69 eV in all. There O has moved furthest, by 0.66 Å, and to within 0.1 Å the space group is I-4. In a supercell of 96 atoms that repeats every 11.3 Å, the calculation gave 9.64 eV for the vacancy, against fcc Ca (space group Fm-3m). The vacancy is set against the supercell relaxed without it, which lies 0.69 eV under the undistorted crystal. A lone vacancy's energy in this crystal may be very different, so nothing here counts as a value. A learned potential (PET-OMat) finds the crystal itself ready to distort, as DFT does, so DFT started from the undistorted crystal. There was no general search for other minima, and one may be lower. Four further starting structures for DFT had a new bond between two of the vacancy's anions. One of those gave the lowest form. Its lead over the other forms may include the crystal's own gain."]}, "run_times": {"this_property": ["The learned potential PET-OMat, relaxations of a supercell with a vacancy (95 atoms, 1 defect position): 2.8 min on 16 vCPUs (AMD EPYC).", "r²SCAN relaxation in a fixed cell, 2 runs (95 atoms, 9 k-points): 3.4 min (14 steps) and 4.2 min (9 steps) on 4 vCPUs (AMD EPYC).", "r²SCAN relaxation in a fixed cell, 4 runs (9 k-points): from 8 s (95 atoms, 13 steps) to 13 s (95 atoms, spin-polarised, 11 steps) on one H100 GPU, summing to 38 s.", "r²SCAN relaxation in a fixed cell, 3 runs (95 atoms, 9 k-points): from 81 s (13 steps) to 3.6 min (spin-polarised, 13 steps) on 16 vCPUs, summing to 7.4 min.", "r²SCAN single point, 15 runs: from 14 s (24 atoms, 36 k-points) to 12 min (95 atoms, 9 k-points, spin-polarised) on 4 vCPUs, summing to 70 min.", "r²SCAN single point (95 atoms, 9 k-points, spin-polarised): 80 s on 16 vCPUs (Intel Xeon).", "r²SCAN single point, 2 runs (95 atoms, 9 k-points, spin-polarised): 5 to 6 s each on one H100 GPU.", "Together these used 8.2 vCPU-hours and 49 s of an H100.", "Its runs, timed or not, include those on the perfect crystal, but not any shared ones behind its element's energy."]}}